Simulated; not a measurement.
{"formula": "Th3Bi4", "space_group": "I-43d", "property": "dielectric response", "method": {"name": "r²SCAN perturbation theory for the field, and r²SCAN+rVV10 finite displacements for the vibrations, at 0 K", "program": "dft", "known_error": "In our tests against measurements, in r²SCAN, electronic permittivities of main-group and closed-shell compounds were typically 4% too high (65 crystals), and static ones from 20 to 40 were 16% off (20, mostly measured at room temperature)."}, "notes": ["The indices and the reflectance, at normal incidence, hold well below the gap and above the vibrations, and the polarisability is by Clausius and Mossotti's relation.", "Tensors have x along a and y in the plane of a and b, and a Born tensor is that of the atom at its site's listed position, with a row for each direction of the field.", "The listed frequencies are harmonic, at Γ and transverse, with each degenerate set given once. Stability away from Γ wasn't calculated.", "The static permittivity is for a cell that keeps its shape, so it leaves out any part from a piezoelectric strain.", "The remaining notes are on the crystal's structure and ground state.", "Without spin–orbit coupling, the gap in r²SCAN+rVV10 of a compound of Pb, Bi or Po can be far wider than the real one, as it is in PbTe and Bi₂Te₃.", "With spin–orbit coupling a gap in r²SCAN+rVV10 is usually too narrow, so it needn't be nearer the real one than the gap without."], "caution": "Some of these results are doubtful; see the notes after them.", "structure": {"cell": {"a": 9.616}, "sites": [["Th", "12a", 0.375, 0, 0.25], ["Bi", "16c", 0.0791, 0.0791, 0.0791]], "relaxed_in": "r²SCAN+rVV10", "starting_structure": "a calculated one from the Materials Project"}, "values": {"static_permittivity": 38.6, "electronic_permittivity": 29.1, "ionic_permittivity": 9.47, "refractive_index": 5.4, "principal_refractive_indices": [5.396, 5.396, 5.396], "birefringence": 0.0, "reflectance_below_the_gap": 0.472, "electronic_polarisability_Å3_per_formula_unit": 47.9, "static_permittivity_tensor": [[38.6, 0, 0], [0, 38.6, 0], [0, 0, 38.6]], "electronic_permittivity_tensor": [[29.1, 0, 0], [0, 29.1, 0], [0, 0, 29.1]], "born_charges_e": [{"site": "Th", "mean": 4.75, "tensor": [[5.13, 0, 0], [0, 4.57, -0.27], [0, 0.27, 4.57]]}, {"site": "Bi", "mean": -3.57, "tensor": [[-3.57, -0.54, -0.1], [-0.1, -3.57, -0.54], [-0.54, -0.1, -3.57]]}], "infrared_active_frequencies_cm-1": [65, 79, 90, 110, 115], "permittivity_that_each_adds": [0.03, 0.06, 0.48, 1.97, 6.94], "other_optical_frequencies_cm-1": [57, 63, 66, 67, 85, 87, 101, 110, 111, 119, 121], "highest_polar_longitudinal_frequency_cm-1": 131}, "ground_state": {"method": "r²SCAN+rVV10", "program": "dft", "energy_above_hull_meV_per_atom": 0, "magnetic_order": "none"}, "notes_on_the_results": {"notes": ["The least direct gap is only 0.48 eV in r²SCAN+rVV10, whose gaps are usually too narrow, and spin–orbit coupling is left out, so the electronic permittivity and the figures that follow from it may be far off.", "Of the 9.47 that the ions add to the mean permittivity, 6.94 comes from the vibration at 115 cm⁻¹ (kinetic energy 60% Th and 40% Bi) and 1.97 from that at 110 cm⁻¹ (61% Th and 39% Bi). The lowest vibration that adds 0.1 or more is at 90 cm⁻¹ (67% Bi and 33% Th), and adds 0.48. The polar vibrations' mean frequency, weighted by what each adds and taken over inverse squares, is 112 cm⁻¹.", "The lowest optical vibration's kinetic energy is 64% Bi and 36% Th, and the highest one's 56% Bi and 44% Th.", "Spin–orbit coupling closes the gap in r²SCAN+rVV10, so these values, which leave it out, may be far off.", "The remaining notes are on the crystal's structure and ground state.", "Spin–orbit coupling takes the ground state's density of states at the Fermi level from 0.00 to 0.03 per eV per atom."]}, "run_times": {"this_property": ["r²SCAN+rVV10 finite-difference Γ-point phonons with their ground state (14 atoms, 5×5×5 k-mesh): 1.7 min on 16 vCPUs (AMD EPYC).", "r²SCAN DFPT permittivity and Born charges with their ground state (14 atoms, 5×5×5 k-mesh, further k-points of its own for the field's response): 58 s on 16 vCPUs (AMD EPYC).", "Together these used 43 vCPU-minutes."]}}